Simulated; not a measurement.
{"formula": "Cu3AsS4", "space_group": "I-42m", "property": "phonon-limited electrical resistivity", "method": {"name": "An attempt at harmonic phonons and their coupling to the electrons by linear response in r²SCAN, without spin–orbit coupling, and then at the Boltzmann equation, whose result our own script scales to the converged plasma energy", "program": "dft"}, "notes": ["The DFT code relaxed the crystal again in r²SCAN, where its volume is the same. Linear response gave its harmonic phonons and their coupling to the electrons, on a mesh that stands for a supercell 15 Å wide. The electrons' smearing of 0.4 eV, with which the phonons were calculated, can hide a weak charge-density wave. For the sums over the Fermi surface, the phonons and their coupling were interpolated onto a much denser mesh.", "The remaining notes are on the crystal's structure and ground state.", "r²SCAN puts Cu's and Ag's filled d levels too high, so such a compound's gap is typically 0.6 to 1.1 eV too narrow, and can close."], "caution": "Some of these results are doubtful; see the notes after them.", "structure": {"cell": {"a": 5.259, "c": 10.481}, "sites": [["Cu", "2a", 0, 0, 0], ["Cu", "4d", 0, 0.5, 0.25], ["As", "2b", 0, 0, 0.5], ["S", "8i", 0.2531, 0.2531, 0.1258]], "relaxed_in": "r²SCAN", "starting_structure": "a calculated one from the Materials Cloud three-dimensional crystals database, as copied in the data set Massive Atomic Diversity"}, "values": {"resistivity_300K_microohm_cm": null}, "ground_state": {"method": "r²SCAN", "program": "dft", "energy_above_hull_meV_per_atom": 22, "magnetic_order": "none"}, "notes_on_the_results": {"notes": ["No value is given. It is a semimetal or a poor metal, with a plasma energy of 0.2 eV in r²SCAN, whose few carriers depend too much on the functional and the mesh.", "Its Fermi surface has features that are too fine for the mesh. The run's numbers follow all the same. They may be far off.", "By the Boltzmann equation, phonons give a perfect crystal 542 μΩ cm at 300 K, as the inverse of its mean conductivity. It is 489 in the plane of a and b, and 690 along c.", "Carriers, in r²SCAN: a plasma energy of 0.16 eV, 0.01 states per eV per atom at the Fermi level, and a root mean square speed of 0.12 × 10⁶ m/s. The plasma energy is a root mean square over directions. It is 0.159 in the plane of a and b, and 0.151 along c. The density of states is averaged over much less than 0.1 eV, and a mean over that range differs from it.", "Scattering: λ = 0.03, and λ_tr = 0.06 with each collision counted by how much it turns the current. Half of λ_tr comes from phonons under 19.0 meV. The lifetime, by Drude's formula, is 370 fs.", "In μΩ cm, the resistivity is 1207 λ_tr over the square of the plasma energy in eV, times 0.94 for how fully 300 K excites the phonons, and times 0.21 for the rest: the current favours the states that scatter least, and the bands change within kT of the Fermi level. With only the temperature and the phonons' excitation changed, as in Ziman's formula, it rises by 0.370% per K at 300 K, and falls to 83 μΩ cm at 77 K, where that formula errs high. Half of the resistivity at 77 K comes from phonons under 11.0 meV.", "The mean free path, weighted by the current, is 31.8 nm. A square wire 8 nm wide along a, the best of three directions at right angles, would have 1935 μΩ cm, if its walls scatter every electron diffusely. Wires in other directions may differ: in our two tests on cubic metals, they gave up to 7% more in NiAl, and about twice as much in ReO₃.", "By Drude's formula, the resistivity is scaled from the plasma energy on the Fermi surface's mesh to the converged one. The mean free path isn't scaled, and its change with the mesh isn't given. With an eighth of the points on the mesh for the Fermi surface, the resistivity comes out 140% higher, and changes by up to 168% along single directions, and the wire's differs by 3%. That is usually mostly the coarser mesh's own error, and no error bar. The density of states on the mesh for the Fermi surface is 262% above the converged one, so λ is probably about as much too high. The figure that is given for the states at the Fermi level is the converged one, and not the mesh's. The phonons' own mesh wasn't refined. At q = (0.5, 0, 0.5) in the reciprocal axes of the cell that is given, where a distortion would double the primitive cell, the phonons are merely interpolated, so an instability there could be missed."], "on_the_method": {"known_error": "In our tests it gave 0.35 to 1.6 times the measured resistivities of 37 compounds, and typically 0.85 times. Those runs had passed the checks that this one failed."}}, "run_times": {"this_property": ["r²SCAN single point, 3 runs (8 atoms): from 6 s (75 k-points) to 16 s (600 k-points) on 4 vCPUs (AMD EPYC), summing to 34 s.", "r²SCAN relaxation (8 atoms, 147 k-points, 2 steps): 11 s on 4 vCPUs (AMD EPYC).", "r²SCAN DFPT electron–phonon coupling with its ground state, Boltzmann resistivity and Eliashberg equations (8 atoms, 128 k-points, 16-point q-mesh, 3,456-point fine k- and q-mesh): 98 min on 60 vCPUs (Intel Xeon).", "Together these used 98 vCPU-hours."]}}